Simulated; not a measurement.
{"formula": "Ti3Ir2Ga3", "space_group": "P-62m", "property": "orbital make-up of the electronic states", "method": {"name": "r²SCAN, with Löwdin's projections of the states", "program": "our DFT code", "known_error": "In our tests on 61 crystals, our DFT code and VASP agreed within 0.05 eV on a centre and 1 point on a share nine times in ten, but another choice of orbitals often changes a share by 10 to 60% of itself, and typically moves a centre by 0.1 eV, or by 0.3 for an early metal's d and 0.7 for a metal's p."}, "notes": ["Our DFT code projects the states on free atoms' orbitals, made orthogonal by Löwdin's method, and our own script averages over energy, so counts and shares are approximate.", "A shell's centre is the mean energy of the middle 80% of its filled states, over all its element's atoms, and its marks are the means around their 10% and 90% points. Its count includes its share of the bonds, so a formally empty shell has one too.", "Energies are from the Fermi level, and states are counted down to −12 eV, or −17 for Ti 3d, Ga 4s and Ga 4p. A shell may have gaps between its marks, so its centre is a mean and needn't be a level. Weight in a distant band can pull a mark far out, and the centre too.", "Densities of states are of both spins, and are converged to about 5%, except beside narrow peaks and in dips. Those at the Fermi level are averaged over about 0.1 eV, so beside a steep edge they take in its tail.", "The rest of the states lies in shells that aren't named, such as most elements' outer s, or in no orbital, as between the atoms. Most metals' empty p shells aren't projected on, so their neighbours' counts and shares take in part of that weight.", "These states are calculated without spin–orbit coupling, which would split Ir 5d."], "structure": {"cell": {"a": 7.004, "c": 2.962}, "sites": [["Ti", "3f", 0.4026, 0, 0], ["Ir", "2d", "1/3", "2/3", 0.5], ["Ga", "3g", 0.7669, 0, 0.5]], "relaxed_in": "r²SCAN", "starting_structure": "a calculated one, made by putting other elements into a structure from the Materials Project or the Crystallography Open Database and relaxing it with the learned potential PET-OMat"}, "values": {"filled_shells": {"Ti 3d": {"electrons_per_atom": 2.8, "centre_eV": -2.47, "lower_mark_eV": -5.4, "upper_mark_eV": -0.5}, "Ir 5d": {"electrons_per_atom": 7.9, "centre_eV": -3.65, "lower_mark_eV": -5.3, "upper_mark_eV": -2.0}, "Ga 4s": {"electrons_per_atom": 1.1, "centre_eV": -6.75, "lower_mark_eV": -9.5, "upper_mark_eV": -2.3}, "Ga 4p": {"electrons_per_atom": 2.3, "centre_eV": -3.4, "lower_mark_eV": -7.5, "upper_mark_eV": -0.7}}, "states_at_the_fermi_level_per_eV_per_atom": 0.27, "mean_states_per_eV_per_atom_in_ranges_from_the_fermi_level": {"−1.5 to 0 eV": 0.54, "−0.3 to 0 eV": 0.31, "0 to 0.3 eV": 0.4, "0 to 1.5 eV": 0.8}, "shares_at_the_fermi_level_percent": {"Ti 3d": 65, "Ga 4p": 19, "Ir 5d": 9, "Ga 4s": 2, "the rest": 4}, "states_at_the_fermi_level_per_eV_per_atom_of_its_element": {"Ti 3d": 0.46, "Ir 5d": 0.099, "Ga 4s": 0.013, "Ga 4p": 0.14}}, "ground_state": {"method": "r²SCAN", "program": "our DFT code", "energy_above_hull_meV_per_atom": 61, "magnetic_order": "none"}, "notes_on_the_results": {"notes": ["Within 1.5 eV of the Fermi level the density of states, per eV and atom and averaged over about 0.1 eV, is highest (1.41) at +1.35 eV. Within 1.5 eV of the Fermi level it is lowest (0.24) at −0.05 eV."]}, "run_times": {"this_property": ["Our DFT code, r²SCAN single point with density of states (8 atoms, 432 k-points, 2,662-point k-mesh for the density of states): 63 s on 4 vCPUs (AMD EPYC)."]}}